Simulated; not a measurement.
{"material": "amorphous Al₈₀Hf₂₀ oxynitride with 50% N", "nominal_atomic_percent": {"Al": 35.09, "Hf": 8.77, "N": 28.07, "O": 28.07}, "how_its_cells_were_made": "The learned potential PET-MAD-S 1.6 cooled 6 melts of about 99 atoms (starting temperature 4000 to 4400 K) at 88 to 280 K/ps, with its pressure corrected to DFT's, to 45% of their starting temperature, and then to 300 K in a few ps. VASP, in r²SCAN+rVV10 without spin, then relaxed each glass's atoms and volume at 0 K. Springs kept the hot anions from pairing. So fast a quench leaves more disorder than a real glass has, and the composition may really crystallise or unmix.", "cell": "Number 2 of 6. One cell's values scatter about the glass's.", "atoms_in_the_cell": {"Al": 35, "Hf": 8, "N": 27, "O": 28}, "structure": {"method": "A learned potential's quench, last relaxed in r²SCAN+rVV10 by our DFT code.", "cubic_cell_side_angstrom": 10.496, "positions_angstrom": {"Al": [[3.52, 8.05, 9.56], [4.06, 5.01, 3.03], [3.55, 0.42, 0.21], [1.03, 6.02, 9.68], [8.34, 10.09, 7.94], [5.6, 7.87, 8.05], [2.96, 3.39, 0.65], [5.48, 5.69, 0.45], [5.0, 5.56, 5.84], [1.23, 9.48, 4.35], [1.72, 5.49, 5.07], [1.5, 1.45, 2.43], [5.05, 1.74, 2.06], [7.34, 3.31, 0.05], [4.74, 2.29, 4.68], [7.98, 4.89, 5.69], [7.77, 2.13, 5.38], [7.75, 7.67, 6.14], [3.83, 7.84, 1.92], [9.15, 8.66, 2.16], [1.59, 1.36, 9.01], [9.74, 6.85, 3.99], [6.22, 3.25, 7.49], [6.28, 10.35, 4.6], [10.18, 3.82, 3.65], [1.03, 4.31, 7.79], [1.32, 5.83, 2.07], [8.89, 5.59, 1.26], [1.6, 8.76, 0.61], [10.36, 3.25, 0.72], [10.0, 0.07, 0.37], [8.41, 1.11, 2.33], [3.71, 10.0, 3.79], [4.09, 5.15, 8.82], [3.18, 7.55, 5.65]], "Hf": [[8.83, 2.33, 8.29], [3.67, 0.05, 7.02], [7.01, 0.34, 10.28], [6.47, 7.24, 3.42], [9.06, 10.03, 5.14], [7.05, 3.89, 2.89], [10.31, 7.17, 7.05], [1.29, 1.97, 5.89]], "N": [[9.1, 8.83, 6.91], [5.02, 3.43, 3.12], [7.08, 2.24, 1.59], [7.85, 0.82, 4.07], [10.24, 1.5, 1.64], [3.44, 9.07, 0.57], [8.44, 6.92, 2.53], [8.54, 1.04, 6.68], [7.14, 4.97, 0.84], [6.08, 2.69, 5.78], [6.5, 5.66, 4.71], [0.19, 5.49, 0.67], [9.05, 0.55, 9.36], [4.82, 6.73, 9.47], [4.97, 0.75, 3.64], [9.07, 6.39, 5.66], [2.85, 9.34, 5.31], [3.51, 5.71, 4.67], [6.79, 2.35, 9.06], [4.94, 6.36, 2.04], [1.5, 7.0, 6.1], [3.15, 1.78, 1.49], [7.21, 8.7, 4.7], [8.58, 3.59, 4.52], [0.51, 5.51, 3.68], [10.16, 8.66, 3.83], [8.17, 10.03, 1.37]], "O": [[4.38, 4.24, 10.35], [0.49, 2.64, 7.92], [10.43, 5.6, 8.34], [5.42, 10.36, 6.17], [1.05, 2.63, 3.8], [6.79, 9.49, 8.76], [4.09, 8.99, 8.22], [1.42, 2.95, 10.26], [10.38, 8.83, 0.91], [2.07, 7.43, 1.96], [1.3, 4.09, 6.08], [4.94, 4.55, 7.41], [7.91, 4.0, 7.23], [1.74, 7.62, 9.6], [9.08, 3.38, 10.05], [0.39, 0.41, 5.01], [9.29, 3.99, 2.1], [2.08, 10.3, 2.99], [6.98, 7.01, 7.5], [2.33, 5.05, 8.76], [1.28, 0.04, 10.24], [5.26, 0.59, 0.64], [4.61, 7.15, 6.59], [1.64, 0.58, 7.35], [3.39, 1.12, 9.03], [2.64, 4.64, 1.91], [3.26, 1.86, 5.67], [4.64, 8.55, 3.32]]}}, "density": {"method": "The volume that VASP's r²SCAN+rVV10 gave after the learned potential's quench.", "known_error": "It was 4% from the measured density (root mean square) in 45 oxide glasses and dense films.", "g_per_cm3": 4.59}, "thermal_conductivity": {"method": "Calculated by the harmonic theory of Allen and Feldman, in r²SCAN+rVV10 without spin, by our plane-wave PAW DFT code. That relaxed the cell's atoms again at its volume, to 0.003 eV/Å, and found its force constants by perturbation theory, at 500 eV and Γ. They were interpolated to 4×4×4 wavevectors, with the long-ranged forces of the Born charges. A mode's diffusivity sums its couplings to the others by the heat flux, and we gave that sum's delta function a Gaussian's standard deviation of 1.6 meV, which is four spacings of the lower half of the modes. The modes have Bose–Einstein statistics, and the structure is frozen at every temperature. Anharmonicity, the long free paths of sound waves, any electrons' heat and a film's interfaces are left out.", "known_error": "It usually reads low, and it failed its check on films. For about 55 bulk oxide glasses at room temperature, it gave a median 0.8 of the measured value, and 0.65 to 1.1 for eight in ten. About a quarter of those were measured as diffusivities, which we multiplied by our own heat capacities. For 19 oxide and nitride films the median was 0.8 too, but that range was 0.5 to 1.6, and it predicted the changes between one laboratory's films no better than assuming none. In–Zn and In–Ga–Zn oxides read 0.45 to 0.75, and no oxide of Hf or Zr could be checked. Other temperatures are nearly unchecked, and the cold values can be much lower still, as Si₃N₄'s was at 100 K.", "at_300_k_w_per_m_k": 0.979, "along_x_y_and_z_at_300_k_w_per_m_k": [0.953, 1.04, 0.946], "by_temperature_w_per_m_k": {"100 K": 0.361, "150 K": 0.577, "200 K": 0.75, "250 K": 0.881, "300 K": 0.979, "400 K": 1.11, "500 K": 1.18, "600 K": 1.23}}, "dielectric_response": {"method": "Perturbation theory in r²SCAN+rVV10 by our DFT code, on a shifted 2×2×2 mesh, with the ions' part from the harmonic modes at Γ. One soft mode can dominate that part in a cell.", "known_error": "These weren't themselves checked against measurements. In 356 oxide cells both constants were a median 2% above those of a method in VASP, whose static constant erred by about 25% against measured oxides. That one was 1.6 to 1.8 times too high for five of nine films with much La or Zr, and only 0.4 to 0.6 of the four highest measured constants, those of Nb₂O₅, SrTa₂O₆, LaLuO₃ and a bismuth borate.", "electronic_dielectric_constant": 3.95, "static_dielectric_constant": 11.5, "mean_born_charges_e": {"Al": 2.67, "Hf": 4.41, "N": -2.52, "O": -2.17}}, "notes_on_the_results": {"remarks": ["1 of the 6 melts showed Bragg peaks at first, and ended amorphous only when cooled again, faster."]}, "run_times": ["r²SCAN+rVV10 relaxation, perturbation theory with a field and Allen–Feldman sums in our DFT code (98 atoms): 395 s on 16 vCPUs (AMD EPYC)."]}